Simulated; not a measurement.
{"material": "amorphous SiO₂/largely crystalline HfO₂ with an oxide layer of 75% Pa and 25% Nb", "family": "dipole layers between amorphous silica and largely crystalline hafnia", "design": {"dopant": "Nb", "codopant": "Pa", "share": 75}, "added_cations_1e14_per_cm2": {"Nb": 1.81, "Pa": 5.44}, "method": "Learned potentials made this structure. NEP89 quenched the two films, and PET-MAD relaxed them, and then, with every mass set to 25 u, melted the middle of the stack at 5000 K, held it at 3200 K for 4.5 ps, cooled it to 1400 K in 9 ps and then to 100 K, and relaxed it. r²SCAN at 500 eV (PAW, Γ point, dipole correction) then relaxed it for up to 12 steps, towards 0.12 eV/Å. Atoms tagged 0 stayed where the potentials put them, and those tagged 2 moved as one body. The undoped stacks' and crystalline oxides' values were calculated beforehand in the DFT code, with the same PAW files. A threshold shift is the vacuum step of a blank, which is the same stack with a layer of HfO₂, less this stack's.", "check_against_measurements": "This method missed its check: for six elements, differences between mean shifts were 0.32 V off, where 0.25 was allowed and predicting no change gives 0.44. That supports a large change's direction, and not its size. The other quantities are unchecked. No measured shift was compared for Nb. No measured shift was compared for Pa.", "limits": "There is no silicon channel, gate metal or fixed charge, and the layer was put at the interface by hand. The potentials have no explicit long-range electrostatics. PET-MAD's energies favour large dipoles more than r²SCAN's do, so it probably exaggerates differences between layers. The slab's free faces can set its gap. The melt's height is fixed by an assumed volume for each oxide, which the added thickness mostly repeats.", "note": "This is one small glass. Its step scatters from glass to glass by 0.6 to 1.2 V, depending on the layer, so only the mean of many is a prediction. A state's shares are as the DFT code divides it among the atoms, and another division would give other shares.", "zero_of_the_shifts": "The blank only adds HfO₂ to HfO₂, which should shift nothing, yet its vacuum step lies 0.26 ± 0.05 V from that of the stack with no layer, for an unknown cause. So the zero of these shifts is unsure by about that much, and those from the blank were mostly more negative than the measured ones. This layer's mean shift is negative from the blank and positive from the stack with no layer, so the calculation doesn't show which way it moves a threshold.", "threshold_shift_of_all_cells_V": {"mean": -0.155, "standard_error": 0.06, "cells": 128, "mean_from_the_stack_with_no_layer": 0.11}, "r2SCAN": {"vacuum_step_hafnia_less_silica_eV": -1.305, "slab_gap_eV": 2.867, "highest_filled_state_shares": {"O": 0.96, "Si": 0.0, "Hf": 0.04, "Pa": 0.0, "Nb": 0.0}, "lowest_empty_state_shares": {"O": 0.1, "Si": 0.0, "Hf": 0.01, "Pa": 0.89, "Nb": 0.0}, "threshold_shift_V": -0.064, "largest_force_left_eV_per_angstrom": 0.114, "dopants": {"Nb": {"effective_coordination_number": 4.0, "oxygen_bond_angstrom": 1.894, "share_of_its_oxygens_on_Si": 0.33, "share_of_its_oxygens_on_Hf": 0.33}, "Pa": {"effective_coordination_number": 5.2, "oxygen_bond_angstrom": 2.169, "share_of_its_oxygens_on_Si": 0.25, "share_of_its_oxygens_on_Hf": 0.61}}, "Si_O_Si_bridges": 44, "oxygens_on_one_Si": 8, "O_O_bonds": 0}, "structure_from_the_learned_potentials": {"cell_angstrom": [10.5, 10.5, 30.0], "elements": "O O Si O O O O Si Si O O Si O O O Si O O Si Si Si O O Si O O O Si O O Si Si O O O O O Si Si O O O Si Si O O Si O O Si O O O O O O O O O Si O Si Si O O O O Si Si O O Si Hf O O O Hf Hf O O O Hf O Hf O Hf Hf O O Hf Hf O O O O Hf O O O O Hf Hf O Hf Hf O O O O O O O O O Hf Hf Hf Hf O O O O O Hf O O Hf O O O O Hf O O O Hf Hf O O O Hf O O O O O Pa O Nb Pa O O O Nb O O Pa O O Pa O O O Pa O Pa O O O O O O", "tags": "1000101110101100011011011111001100111011010100010001010111100101000010001122121211112122222221222112121221121122111212221221111111121222112212211111111111111111111111111111", "positions_angstrom": [[9.969, 4.631, 12.363], [0.514, 7.755, 8.119], [7.578, 5.099, 6.157], [5.448, 2.96, 7.512], [10.068, 10.051, 10.974], [6.96, 9.418, 5.94], [8.004, 6.43, 14.51], [9.37, 3.09, 12.256], [2.609, 0.561, 9.514], [1.35, 4.02, 5.573], [0.924, 9.213, 13.447], [0.034, 3.964, 6.557], [1.229, 1.352, 9.517], [3.241, 8.43, 12.298], [3.249, 5.728, 5.803], [6.077, 6.374, 8.411], [7.47, 6.648, 5.584], [10.265, 6.081, 10.165], [10.3, 0.945, 10.142], [3.808, 7.034, 6.567], [6.35, 2.762, 11.777], [0.718, 1.121, 15.678], [5.039, 7.69, 5.739], [8.641, 9.641, 11.677], [1.786, 4.599, 11.161], [7.563, 9.896, 10.508], [6.075, 1.676, 10.569], [5.561, 5.766, 11.383], [6.71, 7.757, 7.844], [0.316, 5.029, 7.749], [6.3, 0.18, 9.893], [1.918, 7.941, 13.148], [4.504, 6.445, 7.941], [2.979, 3.756, 7.644], [10.089, 2.168, 11.168], [2.822, 0.162, 11.052], [9.378, 2.661, 13.811], [4.164, 3.02, 8.468], [0.521, 5.55, 11.531], [8.49, 8.168, 12.361], [4.05, 3.232, 5.32], [2.169, 6.086, 9.172], [5.555, 2.891, 5.905], [7.38, 7.486, 13.388], [9.461, 0.794, 8.751], [3.743, 1.508, 8.877], [9.966, 0.881, 7.222], [5.044, 9.696, 10.363], [0.534, 10.145, 6.909], [2.902, 4.169, 6.053], [2.411, 9.718, 8.649], [6.275, 6.144, 9.974], [6.595, 4.036, 5.393], [7.883, 3.208, 11.694], [0.008, 2.388, 6.945], [6.269, 6.677, 12.505], [5.62, 4.195, 11.754], [3.982, 6.099, 11.166], [1.055, 6.812, 12.383], [0.559, 6.25, 8.76], [9.084, 4.483, 5.992], [4.002, 9.75, 11.648], [1.488, 8.949, 7.563], [4.044, 4.004, 9.752], [8.576, 0.774, 6.412], [6.12, 1.372, 5.73], [6.996, 5.216, 7.693], [7.029, 0.372, 6.666], [3.006, 5.178, 10.244], [2.605, 8.134, 6.677], [6.599, 0.377, 8.291], [6.583, 7.89, 6.22], [3.156, 9.142, 18.981], [2.285, 8.857, 20.883], [6.568, 5.576, 24.671], [1.649, 0.328, 22.865], [1.482, 3.916, 20.589], [2.76, 9.075, 23.147], [0.595, 2.96, 19.183], [9.426, 3.827, 22.667], [8.195, 3.919, 19.156], [7.67, 2.957, 17.414], [9.818, 7.863, 19.543], [9.094, 5.881, 18.97], [4.125, 2.078, 24.636], [1.457, 6.67, 16.465], [0.173, 0.325, 24.253], [4.179, 0.329, 22.671], [9.374, 2.078, 24.627], [2.763, 2.078, 23.156], [8.01, 5.576, 23.144], [9.372, 5.581, 24.623], [6.569, 9.071, 24.672], [3.242, 3.92, 19.396], [1.316, 2.076, 24.68], [5.424, 0.323, 24.256], [4.176, 3.825, 22.672], [3.895, 8.744, 17.032], [2.128, 0.34, 18.706], [6.895, 3.824, 22.865], [3.627, 5.954, 19.179], [5.423, 7.323, 24.25], [7.341, 0.295, 19.076], [5.424, 3.824, 24.257], [8.011, 2.075, 23.149], [7.733, 5.684, 21.021], [5.206, 5.459, 20.544], [1.646, 3.826, 22.866], [9.829, 3.164, 16.791], [7.367, 7.07, 18.851], [9.423, 7.325, 22.66], [6.896, 0.325, 22.862], [2.458, 5.778, 20.983], [7.062, 9.047, 21.087], [3.447, 1.749, 19.446], [0.171, 3.826, 24.255], [6.346, 7.233, 20.618], [2.76, 5.578, 23.15], [1.315, 5.579, 24.674], [9.427, 0.33, 22.665], [5.166, 5.479, 17.818], [4.174, 7.324, 22.666], [6.568, 2.072, 24.676], [6.279, 0.397, 20.7], [7.579, 2.028, 21.081], [0.956, 8.707, 16.565], [0.82, 1.791, 17.625], [2.83, 2.332, 17.477], [7.471, 3.303, 15.436], [4.557, 10.478, 19.621], [4.655, 7.719, 19.565], [0.171, 7.326, 24.247], [10.211, 6.191, 17.328], [1.642, 7.326, 22.855], [4.126, 9.074, 24.622], [8.01, 9.075, 23.142], [4.105, 3.778, 17.015], [2.038, 7.293, 18.798], [6.894, 7.325, 22.854], [1.317, 9.073, 24.672], [0.924, 7.367, 20.62], [9.375, 9.077, 24.617], [4.124, 5.579, 24.627], [5.112, 2.168, 20.622], [6.013, 2.078, 13.218], [5.678, 0.451, 15.366], [4.493, 9.03, 15.056], [0.067, 5.444, 20.301], [4.114, 1.639, 14.027], [9.333, 4.568, 15.231], [5.065, 6.827, 15.301], [0.651, 5.438, 15.05], [9.193, 9.725, 15.424], [0.538, 9.876, 15.201], [10.092, 0.311, 18.274], [2.451, 7.52, 14.638], [7.593, 0.898, 14.664], [3.058, 2.265, 12.844], [2.382, 2.118, 21.07], [8.584, 9.597, 17.938], [6.645, 8.687, 14.198], [3.082, 0.139, 14.91], [4.308, 3.157, 15.205], [6.512, 6.721, 16.647], [5.727, 2.922, 18.03], [6.47, 3.776, 20.5], [6.958, 8.829, 16.928], [7.991, 1.086, 16.745], [2.764, 5.363, 17.194], [4.734, 10.351, 12.944], [8.341, 0.251, 12.832], [7.929, 5.146, 17.056]]}, "structure_after_r2SCAN": {"cell_angstrom": [10.5, 10.5, 30.0], "elements": "O O Si O O O O Si Si O O Si O O O Si O O Si Si Si O O Si O O O Si O O Si Si O O O O O Si Si O O O Si Si O O Si O O Si O O O O O O O O O Si O Si Si O O O O Si Si O O Si Hf O O O Hf Hf O O O Hf O Hf O Hf Hf O O Hf Hf O O O O Hf O O O O Hf Hf O Hf Hf O O O O O O O O O Hf Hf Hf Hf O O O O O Hf O O Hf O O O O Hf O O O Hf Hf O O O Hf O O O O O Pa O Nb Pa O O O Nb O O Pa O O Pa O O O Pa O Pa O O O O O O", "tags": "1000101110101100011011011111001100111011010100010001010111100101000010001122121211112122222221222112121221121122111212221221111111121222112212211111111111111111111111111111", "positions_angstrom": [[10.065, 4.698, 12.417], [0.514, 7.755, 8.119], [7.578, 5.099, 6.157], [5.448, 2.96, 7.512], [10.142, 10.103, 10.939], [6.96, 9.418, 5.94], [8.156, 6.565, 14.439], [9.469, 3.144, 12.22], [2.615, 0.564, 9.503], [1.35, 4.02, 5.573], [1.042, 9.405, 13.327], [0.034, 3.964, 6.557], [1.256, 1.382, 9.463], [3.375, 8.486, 12.328], [3.249, 5.728, 5.803], [6.077, 6.374, 8.411], [7.47, 6.648, 5.584], [10.297, 6.094, 10.188], [10.338, 0.992, 10.105], [3.808, 7.034, 6.567], [6.451, 2.82, 11.76], [1.063, 1.415, 15.678], [5.039, 7.69, 5.739], [8.709, 9.703, 11.622], [1.85, 4.664, 11.212], [7.613, 9.894, 10.46], [6.188, 1.722, 10.562], [5.615, 5.81, 11.379], [6.71, 7.757, 7.844], [0.316, 5.029, 7.749], [6.355, 0.214, 9.888], [1.974, 8.089, 13.112], [4.504, 6.445, 7.941], [2.979, 3.756, 7.644], [10.148, 2.252, 11.091], [2.827, 0.172, 11.046], [9.546, 2.657, 13.755], [4.164, 3.02, 8.468], [0.597, 5.633, 11.553], [8.604, 8.21, 12.272], [4.05, 3.232, 5.32], [2.175, 6.086, 9.172], [5.555, 2.891, 5.905], [7.487, 7.578, 13.31], [9.461, 0.794, 8.751], [3.743, 1.508, 8.877], [9.966, 0.881, 7.222], [5.082, 9.758, 10.34], [0.534, 10.145, 6.909], [2.902, 4.169, 6.053], [2.411, 9.718, 8.649], [6.322, 6.166, 9.969], [6.595, 4.036, 5.393], [7.973, 3.323, 11.702], [0.008, 2.388, 6.945], [6.343, 6.735, 12.488], [5.686, 4.238, 11.741], [4.038, 6.137, 11.149], [1.126, 6.924, 12.376], [0.559, 6.25, 8.76], [9.084, 4.483, 5.992], [4.06, 9.824, 11.626], [1.488, 8.949, 7.563], [4.065, 4.018, 9.746], [8.576, 0.774, 6.412], [6.12, 1.372, 5.73], [6.996, 5.216, 7.693], [7.029, 0.372, 6.666], [3.048, 5.209, 10.242], [2.605, 8.134, 6.677], [6.599, 0.377, 8.291], [6.583, 7.89, 6.22], [3.52, 9.481, 18.891], [2.676, 9.173, 20.781], [7.03, 5.888, 24.539], [2.11, 0.64, 22.733], [1.908, 4.222, 20.463], [3.222, 9.387, 23.015], [0.906, 3.458, 19.019], [9.887, 4.138, 22.534], [8.363, 4.214, 18.996], [7.847, 3.049, 17.319], [10.142, 8.186, 19.511], [9.423, 6.071, 19.071], [4.587, 2.39, 24.503], [1.588, 6.927, 16.475], [0.635, 0.637, 24.12], [4.64, 0.641, 22.539], [9.836, 2.39, 24.494], [3.224, 2.39, 23.024], [8.471, 5.887, 23.011], [9.834, 5.893, 24.49], [7.031, 9.383, 24.539], [3.642, 4.249, 19.245], [1.778, 2.388, 24.547], [5.886, 0.634, 24.124], [4.638, 4.137, 22.54], [4.074, 9.051, 16.921], [2.508, 0.694, 18.615], [7.357, 4.136, 22.732], [3.981, 6.286, 19.033], [5.885, 7.635, 24.117], [7.779, 0.464, 19.029], [5.885, 4.136, 24.125], [8.473, 2.387, 23.017], [8.097, 5.965, 20.909], [5.551, 5.796, 20.442], [2.108, 4.138, 22.734], [9.987, 3.332, 16.705], [7.721, 7.279, 18.739], [9.885, 7.637, 22.528], [7.358, 0.636, 22.73], [2.858, 6.089, 20.849], [7.379, 9.331, 21.001], [3.912, 2.08, 19.242], [0.633, 4.138, 24.122], [6.687, 7.539, 20.502], [3.221, 5.89, 23.017], [1.777, 5.89, 24.541], [9.889, 0.642, 22.532], [5.514, 5.706, 17.702], [4.636, 7.635, 22.533], [7.03, 2.384, 24.543], [6.673, 0.693, 20.601], [7.929, 2.363, 20.954], [0.997, 8.98, 16.574], [1.116, 2.111, 17.592], [3.086, 2.69, 17.361], [7.656, 3.206, 15.329], [4.964, 10.785, 19.463], [5.038, 8.033, 19.395], [0.632, 7.637, 24.114], [10.374, 6.439, 17.372], [2.104, 7.638, 22.722], [4.588, 9.386, 24.49], [8.471, 9.387, 23.009], [4.354, 4.099, 16.858], [2.347, 7.611, 18.703], [7.355, 7.637, 22.722], [1.779, 9.385, 24.539], [1.29, 7.693, 20.554], [9.837, 9.388, 24.485], [4.586, 5.89, 24.495], [5.483, 2.444, 20.554], [6.15, 2.138, 13.206], [5.76, 0.488, 15.28], [4.634, 9.155, 14.93], [0.433, 5.785, 20.347], [4.252, 1.781, 13.97], [9.524, 4.606, 15.091], [5.285, 7.102, 15.382], [0.774, 5.592, 15.103], [9.572, 10.168, 15.192], [0.958, 10.171, 15.116], [10.416, 0.674, 18.308], [2.48, 7.751, 14.643], [7.772, 0.951, 14.632], [3.257, 2.377, 12.726], [2.815, 2.449, 20.899], [9.088, 9.789, 17.904], [6.797, 8.835, 14.078], [3.11, 0.222, 14.76], [4.458, 3.342, 15.079], [6.913, 6.929, 16.57], [5.869, 3.065, 17.939], [6.747, 4.082, 20.458], [7.576, 8.953, 16.732], [8.177, 1.156, 16.713], [3.044, 5.702, 17.086], [4.823, 10.47, 12.876], [8.379, 0.346, 12.724], [8.073, 5.177, 16.722]]}, "run_times": ["melt and quench of 2 cells with the learned potential PET-MAD, 64 runs (172 atoms): 2,257 to 5,533 s each on 4 vCPUs (AMD EPYC, Intel Xeon).", "r²SCAN relaxation, 128 runs (172 atoms): 308 to 2,374 s each on 16 vCPUs (AMD EPYC, Intel Xeon).", "HSE06 single point, 4 runs (172 atoms): 555 to 691 s each on 16 vCPUs (AMD EPYC)."]}